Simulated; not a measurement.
{"formula": "In3GaP4", "space_group": "P-43m", "property": "point defect", "of": {"defect": "interstitial H"}, "method": {"name": "HSE06 supercell at one k-point, with the atoms held where r²SCAN left them after a search in PBEsol, and corrected for its size", "program": "VASP 6.6.1, with our DFT code for the band gap and the permittivities, and pydefect 0.10.1 for the correction", "known_error": "Hydrogen's levels were 0.09 eV from measured ones on average in eight semiconductors."}, "notes": ["Charges from +1 to −1 were calculated, in a supercell of 48 atoms whose images lie 10.0 Å apart. There, at one mean-value k-point, away from Γ, VASP relaxed eleven defect structures with PBEsol, and then, with r²SCAN, the best at each charge that the defect held. A relaxation stops, often at its first step in the second functional, once it is predicted to gain under 4 meV more in the first or 8 meV in the second, and that gain is counted. One that runs out of steps may have up to 50 meV left. The size correction (after Kumagai and Oba) uses a static permittivity of 12.5.", "Only its likeliest places were calculated, so a lower one may have been missed. Only the nearest neighbours are listed, so longer bonds may be left out.", "The remaining notes are on the crystal's structure and ground state.", "The gap in r²SCAN is typically 20 to 30% too narrow, by our tests."], "values": {"host_band_gap_eV": 1.57, "stable_charges": [1, -1], "transition_levels": [{"charges": "+1/-1", "above_valence_band_eV": 1.35, "below_conduction_band_eV": 0.22}]}, "structure": {"cell": {"a": 5.792}, "sites": [["In", "3c", 0, 0.5, 0.5], ["Ga", "1a", 0, 0, 0], ["P", "4e", 0.2388, 0.2388, 0.2388]], "relaxed_in": "r²SCAN", "starting_structure": "a calculated one from the Alexandria database"}, "ground_state": {"method": "r²SCAN", "program": "our DFT code", "energy_above_hull_meV_per_atom": 19, "magnetic_order": "none"}, "notes_on_the_results": {"notes": ["VASP then ran HSE06 on four of the defect's structures and on the perfect cell, with the atoms held. Those are the states that were stable in r²SCAN or might become so, and the hybrid hasn't tested any other charge. The valence-band top is the perfect cell's highest level, moved by r²SCAN's step from its k-point to the true top, and the gap of 1.6 eV is HSE06's by our DFT code.", "As the Fermi level rises through the gap, the defect's charge goes from +1 to −1. (+1/−1) lies 1.35 eV above the valence-band top and 0.22 eV below the conduction-band bottom. It takes more than one electron at once (negative U), and there the charge 0 lies 0.21 eV higher by a hydrogen-like estimate.", "Counting from the valence-band top, the study from r²SCAN's energies, in the same gap, has (+1/−1) at 1.26 eV.", "At a charge of +1, it has 1 P at 1.41 Å. At a charge of −1, it has 1 Ga at 1.67 Å."]}, "run_times": {"this_property": ["Our DFT code, r²SCAN single point (8 atoms, 54 k-points): 4 s on 4 vCPUs (Intel Xeon 6975P-C).", "Our DFT code, HSE06 single point with band energies (8 atoms, 5×5×5 k-mesh, bands at 2 k-points): 37 s on 16 vCPUs (AMD EPYC).", "Our DFT code, r²SCAN single point with band energies (8 atoms, 5×5×5 k-mesh, bands at 4 k-points): 7 s on 4 vCPUs (AMD EPYC).", "Our DFT code, r²SCAN DFPT Γ-point phonons, permittivity and Born charges with their ground state (8 atoms, 108 k-points, 500-point k-mesh for the density and further k-points of its own for the field's response): 28 s on 16 vCPUs (AMD EPYC).", "pydefect, finite-size charge corrections, 17 runs: 2 to 3 s each on 4 vCPUs (AMD EPYC), summing to 35 s.", "Its runs, timed or not, include those on the perfect crystal, and the semilocal search for the defect's structures."]}}